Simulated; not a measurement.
{"formula": "C4H8Cl3MoO2", "space_group": "P-1", "property": "electric field gradients and quadrupole couplings", "method": {"name": "r²SCAN+rVV10", "program": "dft", "known_error": "In our tests on 74 crystals, none a known magnet or with a U, 83 quadrupole couplings lay typically 10% from the measured ones, but small ones can be far off, and in four salts with nearly degenerate d orbitals Fe's Mössbauer splittings were mostly 1.6 to 3 times too large."}, "notes": ["The gradients are for atoms at rest. Vzz is the tensor's principal value of largest size. A coupling is the size of eQVzz/h, for the isotope's tabulated quadrupole moment Q (Stone, IAEA, INDC(NDS)-0833, 2021). A site's number counts its element's sites in the structure's order.", "The gradients are those of the magnetic state, whose order, uneven filling of the orbitals or slight distortion can give a site a gradient or an asymmetry that the structure's symmetry forbids. Where it makes a site's atoms differ, the largest is given. An NQR line leaves out the hyperfine field of that order, which would split it.", "Our tests had no ²H. Where water or a CH₃, NH₃ or NH₄ group turns, a measured coupling is an average, and can be far smaller.", "The remaining notes are on the crystal's structure and ground state.", "Without a U, the gap in r²SCAN+rVV10 of a compound with moments on an open d shell can be several times too narrow.", "r²SCAN+rVV10 can choose the wrong magnetic order, or give one to a crystal that really has none."], "caution": "Some of these results are doubtful; see the notes after them.", "structure": {"cell": {"a": 6.801, "b": 7.782, "c": 8.532, "alpha": 69.64, "beta": 86.51, "gamma": 86.74}, "sites": [["Mo", "2i", 0.0452, 0.4181, 0.252], ["H", "2i", 0.0234, 0.2014, 0.7063], ["H", "2i", 0.1096, 0.1217, 0.9152], ["H", "2i", 0.3495, 0.1613, 0.5898], ["H", "2i", 0.3547, 0.9747, 0.7807], ["H", "2i", 0.3641, 0.7774, 0.2801], ["H", "2i", 0.4291, 0.4996, 0.6148], ["H", "2i", 0.4394, 0.4835, 0.828], ["H", "2i", 0.4897, 0.8425, 0.0808], ["C", "2i", 0.1478, 0.1943, 0.7834], ["C", "2i", 0.3398, 0.1234, 0.7259], ["C", "2i", 0.4023, 0.4126, 0.7447], ["C", "2i", 0.4926, 0.2213, 0.7847], ["O", "2i", 0.1684, 0.4718, 0.3894], ["O", "2i", 0.1879, 0.3847, 0.7679], ["Cl", "2i", 0.1664, 0.8003, 0.5801], ["Cl", "2i", 0.1761, 0.6379, 0.9959], ["Cl", "2i", 0.2595, 0.1951, 0.206]], "relaxed_in": "r²SCAN+rVV10", "starting_structure": "a measured one from the Crystallography Open Database"}, "values": {"sites": {"Mo": {"Vzz_1e21_V_per_m2": 14.4, "asymmetry": 0.03, "isotope": "95Mo", "quadrupole_coupling_size_MHz": 7.64, "highest_NQR_line_MHz": 2.29}, "H1": {"Vzz_1e21_V_per_m2": 2.67, "asymmetry": 0.08, "isotope": "2H", "quadrupole_coupling_size_MHz": 0.185, "highest_NQR_line_MHz": 0.142}, "H2": {"Vzz_1e21_V_per_m2": 2.68, "asymmetry": 0.07, "isotope": "2H", "quadrupole_coupling_size_MHz": 0.185, "highest_NQR_line_MHz": 0.142}, "H3": {"Vzz_1e21_V_per_m2": 2.72, "asymmetry": 0.02, "isotope": "2H", "quadrupole_coupling_size_MHz": 0.188, "highest_NQR_line_MHz": 0.142}, "H4": {"Vzz_1e21_V_per_m2": 2.8, "asymmetry": 0.01, "isotope": "2H", "quadrupole_coupling_size_MHz": 0.193, "highest_NQR_line_MHz": 0.145}, "H5": {"Vzz_1e21_V_per_m2": 2.79, "asymmetry": 0.01, "isotope": "2H", "quadrupole_coupling_size_MHz": 0.193, "highest_NQR_line_MHz": 0.145}, "H6": {"Vzz_1e21_V_per_m2": 2.73, "asymmetry": 0.07, "isotope": "2H", "quadrupole_coupling_size_MHz": 0.189, "highest_NQR_line_MHz": 0.145}, "H7": {"Vzz_1e21_V_per_m2": 2.7, "asymmetry": 0.08, "isotope": "2H", "quadrupole_coupling_size_MHz": 0.187, "highest_NQR_line_MHz": 0.144}, "H8": {"Vzz_1e21_V_per_m2": 2.75, "asymmetry": 0.02, "isotope": "2H", "quadrupole_coupling_size_MHz": 0.19, "highest_NQR_line_MHz": 0.144}, "C1": {"Vzz_1e21_V_per_m2": 5.77, "asymmetry": 0.06}, "C2": {"Vzz_1e21_V_per_m2": 1.0, "asymmetry": 0.84}, "C3": {"Vzz_1e21_V_per_m2": 5.8, "asymmetry": 0.09}, "C4": {"Vzz_1e21_V_per_m2": 0.9, "asymmetry": 0.96}, "O1": {"Vzz_1e21_V_per_m2": -3.6, "asymmetry": 0.15, "isotope": "17O", "quadrupole_coupling_size_MHz": 2.23, "highest_NQR_line_MHz": 0.665}, "O2": {"Vzz_1e21_V_per_m2": -19.2, "asymmetry": 0.55, "isotope": "17O", "quadrupole_coupling_size_MHz": 11.9, "highest_NQR_line_MHz": 3.38}, "Cl1": {"Vzz_1e21_V_per_m2": 13.5, "asymmetry": 0.26, "Vzz_axis": "towards a neighbouring Mo", "isotope": "35Cl", "quadrupole_coupling_size_MHz": 26.6, "highest_NQR_line_MHz": 13.4}, "Cl2": {"Vzz_1e21_V_per_m2": 11.1, "asymmetry": 0.84, "Vzz_axis": "towards a neighbouring Mo", "isotope": "35Cl", "quadrupole_coupling_size_MHz": 21.9, "highest_NQR_line_MHz": 12.2}, "Cl3": {"Vzz_1e21_V_per_m2": 13.3, "asymmetry": 0.31, "Vzz_axis": "towards a neighbouring Mo", "isotope": "35Cl", "quadrupole_coupling_size_MHz": 26.3, "highest_NQR_line_MHz": 13.4}}}, "ground_state": {"method": "r²SCAN+rVV10", "program": "dft", "energy_above_hull_meV_per_atom": 103, "magnetic_order": "antiferromagnetic"}, "notes_on_the_results": {"notes": ["By Löwdin's projections, Cl1's p orbital along the axis of Vzz holds 1.64 electrons, and the two across it 1.87 each on average; Cl2's p orbital along the axis of Vzz holds 1.69 electrons, and the two across it 1.88 each on average; Cl3's p orbital along the axis of Vzz holds 1.65 electrons, and the two across it 1.89 each on average. These counts move charge from anions to cations, so they compare only between sites with like neighbours, and to about 0.03 electron. In our tests such counts followed large changes of a gradient, but not always those of about 10%.", "Where the asymmetry is near 1, Vzz's sign and axis say little."]}, "run_times": {"this_property": ["r²SCAN+rVV10 single point with electric field gradients (72 atoms, 48 k-points, spin-polarised): 74 s on 16 vCPUs (AMD EPYC).", "r²SCAN+rVV10 single point (72 atoms, 48 k-points, spin-polarised): 1.7 min on 16 vCPUs (AMD EPYC).", "Together these used 46 vCPU-minutes."]}}